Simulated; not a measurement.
{"material": "Ag on AlGaN₂(0001)", "family": "contacts to nitride semiconductors", "design": {"semiconductor": "AlGaN2", "face": "(0001)", "contact": "Ag"}, "name": "Ag on AlGaN₂(0001)", "semiconductor": "AlGaN2", "semiconductor_face": "(0001)", "contact": "Ag", "contact_structure": "fcc", "contact_space_group": "Fm-3m", "spin": "none, so any magnetic order is left out", "terminating_element": null, "segregated_element": null, "method": "Periodic cells of alternating semiconductor and contact, each with two interfaces and its own orientation of the contact, which takes the strain. The learned potential PET-MAD chose each cell's endings and arrangement. Our DFT code then relaxed all but the semiconductor's middle in r²SCAN (PAW, 480 eV). A barrier joins r²SCAN's Fermi level to the bulk's HSE06 band edges through the electrostatic potential in that middle, with spin–orbit coupling in the valence edge. It is the named face's, and the interface energy is the mean of that face's and the opposite one's. The interface energy is against the bulk semiconductor and the strained contact, whose strain energy is the learned potential's, at the chemical potentials given, which are in the middle of any range that is left free, and against the pure element for any added atoms. That with no reservoir has each cell at the potentials that favour it least, of those that the two crystals allow with the difference between the two mixed elements held as given. A relaxation has settled once its forces are under 0.12 eV/Å and the next step promises under 0.03 eV, or once they are under 0.35 eV/Å and two steps have gained under 0.03 eV.", "check_against_measurements": {"summary": "This method failed its comparison with measurements on such contacts. Against published electron barriers of 13 contacts on GaN and AlN, it was 1.16 eV off (root mean square), though studies of n-type and p-type layers differ by more than that among themselves. Within one study, the difference between two contacts was 1.00 eV off, which is worse than the 0.42 eV of predicting none. AlGaN₂, BN, most compounds and interface energies are unchecked. That comparison came before the search was made to favour stoichiometric faces, and a rerun of most of its cases was still worse than predicting none. The calculated gaps of GaN and AlN are 3.15 and 5.61 eV, against a measured 3.43 (Liu et al., MRS Proceedings) and 6.02 (Physical Review B 82, 075208, 2010). So these values are this method's, and aren't known to be a real contact's.", "properties": {}}, "notes": ["across this face the ordered alloy is a stack of pure planes, and each face is tried with only three of its four endings, so which parent compound's layer the contact meets, and a surplus of up to a plane, needn't be a preference", "on this polar face the barrier is rough, as the potential's slope in the semiconductor's middle is followed in a straight line to the face", "every interface is clean and at 0 K; the search lets the outer 3 to 4 Å of each crystal mix, which for a reactive metal can take up most or all of the contact, as that may be only 11 Å thick", "the search is short and can miss the lowest arrangement, and the barriers have no image lowering or band bending", "the k-mesh is shifted to leave out the zone's centre, so states at a band's very edge aren't sampled; a negative barrier means that the Fermi level lies in the band, and its size is rough", "VASP supplied the band edges' small steps from the k-mesh to the true extrema, and the spin–orbit shift", "the two mixed elements' chemical potentials differ as the energies of formation of AlN and GaN do, or as nearly as the contact allows", "in choosing the cells, any more or less N than a stoichiometric face has was priced at whichever end of the semiconductor's range of chemical potentials favours it least", "AlGaN₂ is an ordered crystal, which stands for the alloy with equal parts", "the search could add or remove outer atoms, so the element that meets the contact needn't be the one that usually ends this face"], "electron_barrier_eV": 1.61, "hole_barrier_eV": 2.57, "hse06_band_gap_eV": 4.18, "interface_energy_J_per_m2": 1.69, "interface_energy_with_no_reservoir_J_per_m2": 1.69, "values_are": "means over the cells", "cells_without_a_result": 0, "barrier_standard_error_eV": 0.14, "barrier_standard_error_is": "from the 0.27 eV by which such a contact's cells usually scatter", "chemical_potentials_against_the_elements_eV": {"Al": -2.6, "Ga": -0.65, "N": -0.65, "Ag": 0.0}, "cells": [{"contact_face": "(111)", "contact_strains_percent": [-4.4, -4.4], "area_angstrom2": 60.0, "formula": "Ag52Al28Ga35N63", "electron_barrier_eV": 1.65, "hole_barrier_eV": 2.54, "interface_energy_J_per_m2": 1.65, "rough_electron_barrier_at_the_opposite_face_eV": 4.0, "k_mesh": [4, 4, 1], "largest_force_eV_per_angstrom": 0.075, "relaxation_settled": true, "thickest_mixed_layer_angstrom": 0.0, "contact_atoms": 52, "contact_atoms_over_3.6_angstrom_from_the_semiconductors": 36, "structure_from_the_learned_potential": {"lattice_angstrom": [[-1.573, 8.172, 0.0], [-6.291, -5.448, 0.0], [0.219, -3.788, 38.002]], "species": ["Ag", "Ag", "Ag", "Ag", "Ag", "Ag", "Ag", "Ag", "Ag", "Ag", "Ag", "Ag", "Ag", "Ag", "Ag", "Ag", "N", "N", "N", "N", "N", "N", "N", "Ga", "Ga", "Ga", "Ga", "Ga", "Ga", "Ga", "N", "N", "N", "N", "N", "N", "N", "Al", "Al", "Al", "Al", "Al", "Al", "Al", "N", "N", "N", "N", "N", "N", "N", "Ga", "Ga", "Ga", "Ga", "Ga", "Ga", "Ga", "N", "N", "N", "N", "N", "N", "N", "Al", "Al", "Al", "Al", "Al", "Al", "Al", "N", "N", "N", "N", "N", "N", "N", "Ga", "Ga", "Ga", "Ga", "Ga", "Ga", "Ga", "N", "N", "N", "N", "N", "N", "N", "Al", "Al", "Al", "Al", "Al", "Al", "Al", "N", "N", "N", "N", "N", "N", "N", "Ga", "Ga", "Ga", "Ga", "Ga", "Ga", "Ga", "N", "N", "N", "N", "N", "N", "N", "Al", "Al", "Al", "Al", "Al", "Al", "Al", "N", "N", "N", "N", "N", "N", "N", "Ga", "Ga", "Ga", "Ga", "Ga", "Ga", "Ga", "Ag", "Ag", "Ag", "Ag", "Ag", "Ag", "Ag", "Ag", "Ag", "Ag", "Ag", "Ag", "Ag", "Ag", "Ag", "Ag", "Ag", "Ag", "Ag", "Ag", "Ag", "Ag", "Ag", "Ag", "Ag", "Ag", "Ag", "Ag", "Ag", "Ag", "Ag", "Ag", "Ag", "Ag", "Ag", "Ag"], "cartesian_positions_angstrom": [[-2.953, -0.08, -15.26], [-4.1, 5.362, -15.1], [-5.109, -1.822, -15.097], [-1.953, 7.135, -15.058], [-5.566, 0.882, -15.042], [-3.46, 2.643, -15.032], [-0.853, 1.714, -15.026], [-6.143, 3.565, -14.95], [-1.426, 4.47, -14.947], [-6.32, -5.266, -12.631], [-1.738, 2.779, -12.626], [-2.976, 5.586, -12.633], [-4.556, -2.815, -12.629], [-4.823, 2.622, -12.624], [-6.275, -0.175, -12.619], [-3.223, 0.014, -12.611], [-0.004, 0.003, -10.465], [-3.139, 5.45, -10.464], [-4.712, -2.73, -10.462], [-1.581, 2.722, -10.458], [-4.721, 2.716, -10.458], [-6.291, -0.012, -10.453], [-3.15, -0.003, -10.447], [-6.291, -3.629, -9.875], [-4.71, 4.535, -9.877], [-6.297, 1.809, -9.876], [-1.572, -0.908, -9.869], [-1.575, 4.536, -9.86], [-4.718, -0.917, -9.861], [-3.149, 1.812, -9.861], [-6.291, -3.631, -7.879], [-6.293, 1.814, -7.88], [-4.714, 4.537, -7.88], [-1.573, -0.907, -7.875], [-1.573, 4.538, -7.87], [-4.72, -0.913, -7.871], [-3.146, 1.814, -7.871], [0.0, 0.0, -7.333], [-4.72, 2.722, -7.333], [-4.716, -2.729, -7.332], [-3.147, -0.002, -7.33], [-3.146, 5.448, -7.331], [-6.291, -0.0, -7.33], [-1.573, 2.722, -7.329], [-4.719, -2.724, -5.42], [-6.292, -0.001, -5.418], [-3.145, -0.001, -5.419], [-4.719, 2.724, -5.42], [-0.001, -0.0, -5.421], [-1.573, 2.723, -5.418], [-3.147, 5.447, -5.419], [-6.291, -3.633, -4.769], [-1.574, 4.54, -4.769], [-4.718, -0.908, -4.77], [-6.292, 1.816, -4.77], [-1.573, -0.909, -4.769], [-3.147, 1.816, -4.77], [-4.719, 4.54, -4.769], [-6.291, -3.632, -2.798], [-1.573, 4.54, -2.798], [-4.718, -0.908, -2.798], [-6.291, 1.816, -2.798], [-1.573, -0.908, -2.798], [-3.145, 1.816, -2.798], [-4.718, 4.54, -2.798], [-4.718, -2.724, -2.226], [-6.291, 0.0, -2.226], [-3.145, 0.0, -2.226], [-4.718, 2.724, -2.226], [0.0, 0.0, -2.226], [-1.573, 2.724, -2.226], [-3.145, 5.448, -2.226], [-4.718, -2.724, -0.334], [-6.291, 0.0, -0.334], [-3.145, 0.0, -0.334], [-4.718, 2.724, -0.334], [0.0, 0.0, -0.334], [-1.573, 2.724, -0.334], [-3.145, 5.448, -0.334], [-6.291, -3.632, 0.334], [-1.573, 4.54, 0.334], [-4.718, -0.908, 0.334], [-6.291, 1.816, 0.334], [-1.573, -0.908, 0.334], [-3.145, 1.816, 0.334], [-4.718, 4.54, 0.334], [-6.291, -3.632, 2.3], [-1.573, 4.54, 2.3], [-4.718, -0.908, 2.3], [-6.291, 1.816, 2.3], [-1.573, -0.908, 2.3], [-3.145, 1.816, 2.3], [-4.718, 4.54, 2.3], [-4.718, -2.724, 2.872], [-6.291, 0.0, 2.872], [-3.145, 0.0, 2.872], [-4.718, 2.724, 2.872], [0.0, 0.0, 2.872], [-1.573, 2.724, 2.872], [-3.145, 5.448, 2.872], [-4.72, -2.722, 4.774], [-6.292, 0.001, 4.775], [-3.147, 0.0, 4.774], [-4.719, 2.725, 4.774], [-0.002, 0.001, 4.774], [-1.574, 2.725, 4.775], [-3.146, 5.449, 4.774], [-6.292, -3.631, 5.424], [-1.574, 4.541, 5.424], [-4.719, -0.906, 5.425], [-6.292, 1.818, 5.423], [-1.574, -0.907, 5.424], [-3.146, 1.817, 5.424], [-4.719, 4.542, 5.423], [-4.717, 4.541, 7.398], [-6.292, 1.817, 7.4], [-3.145, 1.818, 7.4], [-1.574, -0.907, 7.402], [-6.288, -3.632, 7.402], [-1.575, 4.54, 7.403], [-4.718, -0.905, 7.405], [-6.293, 0.002, 7.952], [-1.572, 2.722, 7.952], [-4.715, -2.723, 7.953], [-4.719, 2.726, 7.952], [-3.148, 5.45, 7.954], [-3.144, 0.004, 7.955], [-0.001, -0.001, 7.954], [-4.721, 2.726, 9.859], [-4.713, -2.72, 9.865], [-1.572, 2.718, 9.865], [-6.298, 0.005, 9.867], [-3.149, 5.448, 9.868], [-1.577, 8.173, 9.869], [-3.146, 0.004, 9.872], [-1.58, 4.533, 10.526], [-4.722, -0.899, 10.528], [-6.28, -3.631, 10.533], [-6.295, 1.823, 10.544], [-3.151, 1.821, 10.545], [-1.576, -0.908, 10.557], [-4.718, 4.538, 10.555], [-1.708, 7.623, 12.951], [-2.752, 0.378, 12.951], [-3.82, 5.826, 12.959], [-3.283, 3.108, 12.984], [-5.92, 3.999, 12.988], [-5.371, 1.271, 13.026], [-0.665, 2.193, 13.071], [-4.862, -1.446, 13.1], [-1.182, 4.912, 13.101], [-4.333, 4.31, 15.469], [-6.436, 2.488, 15.489], [-3.805, 1.578, 15.49], [-1.19, 0.669, 15.506], [-3.28, -1.139, 15.519], [-2.239, 6.128, 15.518], [-1.713, 3.396, 15.547], [-5.384, -2.961, 15.55], [-5.905, -0.234, 15.58], [-3.811, -2.651, 17.972], [-5.912, -4.475, 17.986], [-4.861, 2.79, 17.936], [-1.713, -0.835, 17.986], [-6.96, 0.978, 18.015], [-4.333, 0.07, 18.018], [-2.761, 4.611, 17.97], [-6.432, -1.749, 18.047], [-2.235, 1.879, 17.983], [-5.917, 4.009, 20.39], [-1.724, 7.639, 20.485], [-5.396, 1.282, 20.463], [-3.804, 5.835, 20.407], [-1.191, 4.908, 20.507], [-4.856, -1.434, 20.508], [-3.281, 3.084, 20.382], [-0.662, 2.181, 20.499], [-2.759, 0.375, 20.486]]}, "structure_relaxed_in_r2scan": {"lattice_angstrom": [[-1.573, 8.172, 0.0], [-6.291, -5.448, 0.0], [0.25, -3.769, 37.955]], "species": ["Ag", "Ag", "Ag", "Ag", "Ag", "Ag", "Ag", "Ag", "Ag", "Ag", "Ag", "Ag", "Ag", "Ag", "Ag", "Ag", "N", "N", "N", "N", "N", "N", "N", "Ga", "Ga", "Ga", "Ga", "Ga", "Ga", "Ga", "N", "N", "N", "N", "N", "N", "N", "Al", "Al", "Al", "Al", "Al", "Al", "Al", "N", "N", "N", "N", "N", "N", "N", "Ga", "Ga", "Ga", "Ga", "Ga", "Ga", "Ga", "N", "N", "N", "N", "N", "N", "N", "Al", "Al", "Al", "Al", "Al", "Al", "Al", "N", "N", "N", "N", "N", "N", "N", "Ga", "Ga", "Ga", "Ga", "Ga", "Ga", "Ga", "N", "N", "N", "N", "N", "N", "N", "Al", "Al", "Al", "Al", "Al", "Al", "Al", "N", "N", "N", "N", "N", "N", "N", "Ga", "Ga", "Ga", "Ga", "Ga", "Ga", "Ga", "N", "N", "N", "N", "N", "N", "N", "Al", "Al", "Al", "Al", "Al", "Al", "Al", "N", "N", "N", "N", "N", "N", "N", "Ga", "Ga", "Ga", "Ga", "Ga", "Ga", "Ga", "Ag", "Ag", "Ag", "Ag", "Ag", "Ag", "Ag", "Ag", "Ag", "Ag", "Ag", "Ag", "Ag", "Ag", "Ag", "Ag", "Ag", "Ag", "Ag", "Ag", "Ag", "Ag", "Ag", "Ag", "Ag", "Ag", "Ag", "Ag", "Ag", "Ag", "Ag", "Ag", "Ag", "Ag", "Ag", "Ag"], "cartesian_positions_angstrom": [[-2.978, -0.072, -15.259], [-4.106, 5.376, -15.071], [-5.128, -1.82, -15.074], [-1.966, 7.149, -15.026], [-5.582, 0.886, -15.011], [-3.481, 2.655, -15.021], [-0.88, 1.723, -15.01], [-6.158, 3.578, -14.934], [-1.44, 4.478, -14.942], [-6.321, -5.189, -12.617], [-1.794, 2.783, -12.614], [-2.914, 5.63, -12.618], [-4.458, -2.822, -12.619], [-4.862, 2.557, -12.614], [-6.247, -0.266, -12.605], [-3.218, 0.016, -12.604], [0.001, 0.004, -10.467], [-3.136, 5.453, -10.465], [-4.708, -2.726, -10.468], [-1.577, 2.724, -10.459], [-4.718, 2.717, -10.461], [-6.286, -0.011, -10.456], [-3.145, -0.001, -10.446], [-6.286, -3.625, -9.872], [-4.704, 4.535, -9.874], [-6.295, 1.809, -9.873], [-1.569, -0.906, -9.863], [-1.571, 4.537, -9.854], [-4.712, -0.916, -9.855], [-3.145, 1.812, -9.854], [-6.289, -3.63, -7.881], [-6.292, 1.814, -7.881], [-4.714, 4.538, -7.882], [-1.571, -0.908, -7.875], [-1.572, 4.539, -7.871], [-4.716, -0.911, -7.871], [-3.145, 1.815, -7.87], [0.001, 0.001, -7.327], [-4.719, 2.723, -7.327], [-4.716, -2.727, -7.326], [-3.144, -0.001, -7.322], [-3.145, 5.448, -7.324], [-6.29, -0.001, -7.323], [-1.571, 2.723, -7.322], [-4.718, -2.726, -5.418], [-6.291, -0.0, -5.416], [-3.145, -0.001, -5.416], [-4.719, 2.724, -5.419], [0.0, -0.0, -5.419], [-1.572, 2.723, -5.416], [-3.146, 5.448, -5.417], [-6.29, -3.633, -4.771], [-1.573, 4.54, -4.771], [-4.718, -0.909, -4.772], [-6.291, 1.816, -4.771], [-1.572, -0.908, -4.771], [-3.146, 1.816, -4.772], [-4.718, 4.539, -4.771], [-6.291, -3.632, -2.798], [-1.573, 4.54, -2.798], [-4.718, -0.908, -2.798], [-6.291, 1.816, -2.798], [-1.573, -0.908, -2.798], [-3.145, 1.816, -2.798], [-4.718, 4.54, -2.798], [-4.718, -2.724, -2.226], [-6.291, 0.0, -2.226], [-3.145, 0.0, -2.226], [-4.718, 2.724, -2.226], [0.0, 0.0, -2.226], [-1.573, 2.724, -2.226], [-3.145, 5.448, -2.226], [-4.718, -2.724, -0.334], [-6.291, 0.0, -0.334], [-3.145, 0.0, -0.334], [-4.718, 2.724, -0.334], [0.0, 0.0, -0.334], [-1.573, 2.724, -0.334], [-3.145, 5.448, -0.334], [-6.291, -3.632, 0.334], [-1.573, 4.54, 0.334], [-4.718, -0.908, 0.334], [-6.291, 1.816, 0.334], [-1.573, -0.908, 0.334], [-3.145, 1.816, 0.334], [-4.718, 4.54, 0.334], [-6.291, -3.632, 2.3], [-1.573, 4.54, 2.3], [-4.718, -0.908, 2.3], [-6.291, 1.816, 2.3], [-1.573, -0.908, 2.3], [-3.145, 1.816, 2.3], [-4.718, 4.54, 2.3], [-4.718, -2.724, 2.872], [-6.291, 0.0, 2.872], [-3.145, 0.0, 2.872], [-4.718, 2.724, 2.872], [0.0, 0.0, 2.872], [-1.573, 2.724, 2.872], [-3.145, 5.448, 2.872], [-4.718, -2.724, 4.777], [-6.291, -0.001, 4.778], [-3.146, -0.0, 4.776], [-4.718, 2.724, 4.776], [-0.0, -0.0, 4.776], [-1.572, 2.724, 4.777], [-3.145, 5.447, 4.776], [-6.291, -3.633, 5.426], [-1.573, 4.54, 5.427], [-4.718, -0.908, 5.426], [-6.291, 1.816, 5.425], [-1.573, -0.908, 5.424], [-3.145, 1.816, 5.425], [-4.718, 4.539, 5.424], [-4.718, 4.539, 7.396], [-6.291, 1.815, 7.397], [-3.144, 1.816, 7.398], [-1.573, -0.909, 7.396], [-6.29, -3.634, 7.4], [-1.573, 4.539, 7.404], [-4.718, -0.908, 7.403], [-6.292, 0.003, 7.961], [-1.571, 2.72, 7.963], [-4.716, -2.726, 7.959], [-4.718, 2.723, 7.961], [-3.15, 5.449, 7.96], [-3.142, 0.002, 7.959], [-0.001, -0.004, 7.96], [-4.723, 2.722, 9.865], [-4.713, -2.723, 9.867], [-1.57, 2.714, 9.873], [-6.298, 0.005, 9.871], [-3.15, 5.45, 9.866], [-1.58, 8.168, 9.863], [-3.145, 0.002, 9.865], [-1.584, 4.531, 10.534], [-4.721, -0.899, 10.534], [-6.277, -3.641, 10.559], [-6.304, 1.826, 10.576], [-3.154, 1.814, 10.572], [-1.58, -0.906, 10.585], [-4.715, 4.535, 10.573], [-1.722, 7.595, 12.956], [-2.772, 0.334, 12.945], [-3.825, 5.787, 12.947], [-3.32, 3.081, 12.978], [-5.962, 3.973, 12.962], [-5.383, 1.237, 13.029], [-0.708, 2.165, 13.084], [-4.874, -1.486, 13.108], [-1.192, 4.882, 13.114], [-4.34, 4.305, 15.455], [-6.435, 2.48, 15.474], [-3.802, 1.573, 15.477], [-1.186, 0.668, 15.505], [-3.282, -1.137, 15.512], [-2.243, 6.125, 15.512], [-1.718, 3.392, 15.549], [-5.387, -2.961, 15.554], [-5.908, -0.234, 15.574], [-3.802, -2.643, 17.947], [-5.909, -4.467, 17.97], [-4.861, 2.798, 17.903], [-1.698, -0.828, 17.961], [-6.947, 0.982, 17.997], [-4.32, 0.074, 17.997], [-2.753, 4.617, 17.943], [-6.424, -1.744, 18.043], [-2.235, 1.886, 17.962], [-5.902, 4.036, 20.365], [-1.711, 7.668, 20.464], [-5.379, 1.315, 20.452], [-3.787, 5.861, 20.376], [-1.174, 4.937, 20.497], [-4.838, -1.405, 20.498], [-3.266, 3.114, 20.357], [-0.647, 2.21, 20.49], [-2.747, 0.405, 20.461]]}}, {"contact_face": "(111)", "contact_strains_percent": [-4.4, -4.4], "area_angstrom2": 60.0, "formula": "Ag52Al28Ga35N63", "electron_barrier_eV": 1.64, "hole_barrier_eV": 2.55, "interface_energy_J_per_m2": 1.66, "rough_electron_barrier_at_the_opposite_face_eV": 3.99, "k_mesh": [4, 4, 1], "largest_force_eV_per_angstrom": 0.064, "relaxation_settled": true, "thickest_mixed_layer_angstrom": 0.0, "contact_atoms": 52, "contact_atoms_over_3.6_angstrom_from_the_semiconductors": 36, "structure_from_the_learned_potential": {"lattice_angstrom": [[-1.573, 8.172, 0.0], [-6.291, -5.448, 0.0], [-1.226, -3.048, 38.005]], "species": ["Ag", "Ag", "Ag", "Ag", "Ag", "Ag", "Ag", "Ag", "Ag", "Ag", "Ag", "Ag", "Ag", "Ag", "Ag", "Ag", "N", "N", "N", "N", "N", "N", "N", "Ga", "Ga", "Ga", "Ga", "Ga", "Ga", "Ga", "N", "N", "N", "N", "N", "N", "N", "Al", "Al", "Al", "Al", "Al", "Al", "Al", "N", "N", "N", "N", "N", "N", "N", "Ga", "Ga", "Ga", "Ga", "Ga", "Ga", "Ga", "N", "N", "N", "N", "N", "N", "N", "Al", "Al", "Al", "Al", "Al", "Al", "Al", "N", "N", "N", "N", "N", "N", "N", "Ga", "Ga", "Ga", "Ga", "Ga", "Ga", "Ga", "N", "N", "N", "N", "N", "N", "N", "Al", "Al", "Al", "Al", "Al", "Al", "Al", "N", "N", "N", "N", "N", "N", "N", "Ga", "Ga", "Ga", "Ga", "Ga", "Ga", "Ga", "N", "N", "N", "N", "N", "N", "N", "Al", "Al", "Al", "Al", "Al", "Al", "Al", "N", "N", "N", "N", "N", "N", "N", "Ga", "Ga", "Ga", "Ga", "Ga", "Ga", "Ga", "Ag", "Ag", "Ag", "Ag", "Ag", "Ag", "Ag", "Ag", "Ag", "Ag", "Ag", "Ag", "Ag", "Ag", "Ag", "Ag", "Ag", "Ag", "Ag", "Ag", "Ag", "Ag", "Ag", "Ag", "Ag", "Ag", "Ag", "Ag", "Ag", "Ag", "Ag", "Ag", "Ag", "Ag", "Ag", "Ag"], "cartesian_positions_angstrom": [[-3.013, 5.466, -15.251], [-2.579, 2.732, -15.08], [-6.728, -0.953, -15.078], [-5.157, 3.709, -15.065], [-7.188, 1.79, -15.045], [-4.053, -1.755, -15.04], [-1.936, 0.011, -15.041], [-6.193, -3.622, -14.941], [-4.616, 0.92, -14.945], [-6.333, 0.203, -12.634], [-0.19, 0.067, -12.63], [-1.398, 2.864, -12.629], [-3.275, -0.112, -12.628], [-4.55, 2.647, -12.625], [-4.682, -2.91, -12.623], [-3.199, 5.436, -12.599], [-6.295, 0.003, -10.466], [-1.566, 2.727, -10.462], [-0.009, -0.002, -10.461], [-3.15, -0.008, -10.461], [-4.713, 2.72, -10.459], [-4.717, -2.736, -10.456], [-3.149, 5.444, -10.439], [-4.725, -0.914, -9.878], [-3.138, 1.811, -9.878], [-6.293, 1.819, -9.876], [-1.57, 4.54, -9.865], [-6.292, -3.636, -9.861], [-1.577, -0.91, -9.862], [-4.719, 4.531, -9.858], [-4.721, -0.911, -7.881], [-3.142, 1.814, -7.88], [-6.292, 1.817, -7.879], [-1.572, 4.54, -7.872], [-6.291, -3.634, -7.871], [-1.575, -0.909, -7.871], [-4.719, 4.536, -7.869], [-6.29, 0.001, -7.333], [-3.148, -0.001, -7.333], [-3.146, 5.446, -7.329], [-4.717, 2.719, -7.332], [-1.572, 2.723, -7.33], [-4.718, -2.725, -7.329], [-0.001, -0.002, -7.329], [-4.719, -2.724, -5.418], [-6.292, -0.0, -5.42], [-3.146, -0.001, -5.42], [-4.719, 2.724, -5.42], [0.0, -0.001, -5.418], [-1.574, 2.723, -5.418], [-3.146, 5.448, -5.418], [-6.292, -3.632, -4.769], [-1.573, 4.54, -4.77], [-4.719, -0.908, -4.769], [-6.291, 1.815, -4.769], [-1.574, -0.908, -4.77], [-3.147, 1.815, -4.769], [-4.719, 4.54, -4.77], [-6.291, -3.632, -2.798], [-1.573, 4.54, -2.798], [-4.718, -0.908, -2.798], [-6.291, 1.816, -2.798], [-1.573, -0.908, -2.798], [-3.145, 1.816, -2.798], [-4.718, 4.54, -2.798], [-4.718, -2.724, -2.226], [-6.291, 0.0, -2.226], [-3.145, 0.0, -2.226], [-4.718, 2.724, -2.226], [0.0, 0.0, -2.226], [-1.573, 2.724, -2.226], [-3.145, 5.448, -2.226], [-4.718, -2.724, -0.334], [-6.291, 0.0, -0.334], [-3.145, 0.0, -0.334], [-4.718, 2.724, -0.334], [0.0, 0.0, -0.334], [-1.573, 2.724, -0.334], [-3.145, 5.448, -0.334], [-6.291, -3.632, 0.334], [-1.573, 4.54, 0.334], [-4.718, -0.908, 0.334], [-6.291, 1.816, 0.334], [-1.573, -0.908, 0.334], [-3.145, 1.816, 0.334], [-4.718, 4.54, 0.334], [-6.291, -3.632, 2.3], [-1.573, 4.54, 2.3], [-4.718, -0.908, 2.3], [-6.291, 1.816, 2.3], [-1.573, -0.908, 2.3], [-3.145, 1.816, 2.3], [-4.718, 4.54, 2.3], [-4.718, -2.724, 2.872], [-6.291, 0.0, 2.872], [-3.145, 0.0, 2.872], [-4.718, 2.724, 2.872], [0.0, 0.0, 2.872], [-1.573, 2.724, 2.872], [-3.145, 5.448, 2.872], [-4.72, -2.723, 4.774], [-6.292, 0.001, 4.774], [-3.147, 0.001, 4.774], [-4.719, 2.725, 4.774], [-0.001, 0.001, 4.774], [-1.574, 2.724, 4.774], [-3.146, 5.448, 4.774], [-6.292, -3.631, 5.424], [-1.573, 4.541, 5.423], [-4.719, -0.907, 5.424], [-6.292, 1.818, 5.424], [-1.574, -0.907, 5.423], [-3.146, 1.817, 5.424], [-4.719, 4.542, 5.423], [-1.572, -0.907, 7.399], [-4.718, 4.541, 7.4], [-1.574, 4.54, 7.4], [-6.291, -3.632, 7.401], [-4.716, -0.909, 7.403], [-6.293, 1.815, 7.403], [-3.144, 1.819, 7.404], [-6.291, -0.002, 7.951], [-4.72, 2.726, 7.951], [-3.143, 0.001, 7.952], [-3.146, 5.45, 7.953], [-4.718, -2.726, 7.953], [-0.003, 0.002, 7.954], [-1.57, 2.727, 7.955], [-3.147, 5.449, 9.862], [-3.141, 0.004, 9.864], [-6.291, -0.006, 9.864], [-4.724, 2.728, 9.864], [-4.721, -2.726, 9.868], [-0.005, 0.002, 9.869], [-1.571, 2.727, 9.871], [-6.298, 1.809, 10.522], [-3.15, 1.827, 10.525], [-4.709, -0.908, 10.527], [-1.576, 4.542, 10.547], [-4.721, 4.544, 10.547], [-1.574, -0.909, 10.553], [-6.293, -3.632, 10.562], [-1.108, 3.023, 12.942], [-4.782, -3.35, 12.948], [-0.6, 0.294, 12.955], [-2.698, -1.529, 13.007], [-1.638, 5.75, 13.012], [-3.727, 3.918, 13.016], [-5.312, -0.613, 13.078], [-3.213, 1.195, 13.082], [-5.827, 2.109, 13.091], [-6.358, -3.642, 15.457], [-2.684, 2.718, 15.51], [-4.261, -1.832, 15.518], [-6.887, -0.921, 15.521], [-7.413, 1.806, 15.526], [-2.161, -0.016, 15.525], [-3.213, 5.439, 15.534], [-5.309, 3.628, 15.519], [-4.786, 0.895, 15.554], [-4.789, 5.138, 17.994], [-2.689, 6.951, 18.015], [-6.887, 3.324, 17.976], [-4.26, 2.413, 17.967], [-2.16, 4.227, 17.991], [-6.363, 0.591, 17.997], [-3.738, -0.32, 17.994], [-1.633, 1.503, 17.968], [-5.835, -2.133, 17.992], [-3.732, 3.937, 20.41], [-1.647, 5.741, 20.494], [-5.846, 2.111, 20.408], [-3.207, 1.19, 20.394], [-1.114, 3.01, 20.479], [-5.322, -0.619, 20.478], [-2.688, -1.521, 20.492], [-0.588, 0.288, 20.482], [-4.786, -3.333, 20.491]]}, "structure_relaxed_in_r2scan": {"lattice_angstrom": [[-1.573, 8.172, 0.0], [-6.291, -5.448, 0.0], [-1.222, -3.073, 37.96]], "species": ["Ag", "Ag", "Ag", "Ag", "Ag", "Ag", "Ag", "Ag", "Ag", "Ag", "Ag", "Ag", "Ag", "Ag", "Ag", "Ag", "N", "N", "N", "N", "N", "N", "N", "Ga", "Ga", "Ga", "Ga", "Ga", "Ga", "Ga", "N", "N", "N", "N", "N", "N", "N", "Al", "Al", "Al", "Al", "Al", "Al", "Al", "N", "N", "N", "N", "N", "N", "N", "Ga", "Ga", "Ga", "Ga", "Ga", "Ga", "Ga", "N", "N", "N", "N", "N", "N", "N", "Al", "Al", "Al", "Al", "Al", "Al", "Al", "N", "N", "N", "N", "N", "N", "N", "Ga", "Ga", "Ga", "Ga", "Ga", "Ga", "Ga", "N", "N", "N", "N", "N", "N", "N", "Al", "Al", "Al", "Al", "Al", "Al", "Al", "N", "N", "N", "N", "N", "N", "N", "Ga", "Ga", "Ga", "Ga", "Ga", "Ga", "Ga", "N", "N", "N", "N", "N", "N", "N", "Al", "Al", "Al", "Al", "Al", "Al", "Al", "N", "N", "N", "N", "N", "N", "N", "Ga", "Ga", "Ga", "Ga", "Ga", "Ga", "Ga", "Ag", "Ag", "Ag", "Ag", "Ag", "Ag", "Ag", "Ag", "Ag", "Ag", "Ag", "Ag", "Ag", "Ag", "Ag", "Ag", "Ag", "Ag", "Ag", "Ag", "Ag", "Ag", "Ag", "Ag", "Ag", "Ag", "Ag", "Ag", "Ag", "Ag", "Ag", "Ag", "Ag", "Ag", "Ag", "Ag"], "cartesian_positions_angstrom": [[-3.042, 5.456, -15.253], [-2.587, 2.73, -15.042], [-6.742, -0.952, -15.045], [-5.179, 3.694, -15.042], [-7.22, 1.786, -15.024], [-4.074, -1.767, -15.019], [-1.963, 0.008, -15.026], [-6.209, -3.626, -14.932], [-4.634, 0.917, -14.939], [-6.331, 0.28, -12.619], [-0.248, 0.081, -12.614], [-1.334, 2.921, -12.612], [-3.32, -0.17, -12.617], [-4.448, 2.638, -12.616], [-4.65, -2.991, -12.61], [-3.189, 5.442, -12.596], [-6.291, 0.006, -10.469], [-1.562, 2.731, -10.462], [-0.006, 0.002, -10.461], [-3.146, -0.006, -10.465], [-4.708, 2.724, -10.466], [-4.713, -2.733, -10.459], [-3.144, 5.448, -10.44], [-4.723, -0.914, -9.875], [-3.132, 1.812, -9.874], [-6.287, 1.824, -9.874], [-1.567, 4.544, -9.858], [-6.288, -3.634, -9.855], [-1.573, -0.91, -9.855], [-4.713, 4.534, -9.853], [-4.72, -0.909, -7.882], [-3.142, 1.815, -7.882], [-6.29, 1.818, -7.882], [-1.571, 4.541, -7.873], [-6.29, -3.632, -7.871], [-1.572, -0.908, -7.871], [-4.717, 4.538, -7.87], [-6.289, 0.002, -7.327], [-3.147, -0.0, -7.327], [-3.144, 5.448, -7.322], [-4.716, 2.722, -7.326], [-1.572, 2.724, -7.324], [-4.717, -2.723, -7.323], [0.001, -0.001, -7.323], [-4.718, -2.724, -5.416], [-6.29, 0.001, -5.419], [-3.146, 0.0, -5.419], [-4.718, 2.723, -5.418], [0.001, -0.0, -5.416], [-1.573, 2.724, -5.417], [-3.145, 5.448, -5.416], [-6.291, -3.632, -4.771], [-1.572, 4.54, -4.771], [-4.718, -0.908, -4.771], [-6.29, 1.816, -4.771], [-1.573, -0.908, -4.772], [-3.146, 1.815, -4.771], [-4.718, 4.539, -4.772], [-6.291, -3.632, -2.798], [-1.573, 4.54, -2.798], [-4.718, -0.908, -2.798], [-6.291, 1.816, -2.798], [-1.573, -0.908, -2.798], [-3.145, 1.816, -2.798], [-4.718, 4.54, -2.798], [-4.718, -2.724, -2.226], [-6.291, 0.0, -2.226], [-3.145, 0.0, -2.226], [-4.718, 2.724, -2.226], [0.0, 0.0, -2.226], [-1.573, 2.724, -2.226], [-3.145, 5.448, -2.226], [-4.718, -2.724, -0.334], [-6.291, 0.0, -0.334], [-3.145, 0.0, -0.334], [-4.718, 2.724, -0.334], [0.0, 0.0, -0.334], [-1.573, 2.724, -0.334], [-3.145, 5.448, -0.334], [-6.291, -3.632, 0.334], [-1.573, 4.54, 0.334], [-4.718, -0.908, 0.334], [-6.291, 1.816, 0.334], [-1.573, -0.908, 0.334], [-3.145, 1.816, 0.334], [-4.718, 4.54, 0.334], [-6.291, -3.632, 2.3], [-1.573, 4.54, 2.3], [-4.718, -0.908, 2.3], [-6.291, 1.816, 2.3], [-1.573, -0.908, 2.3], [-3.145, 1.816, 2.3], [-4.718, 4.54, 2.3], [-4.718, -2.724, 2.872], [-6.291, 0.0, 2.872], [-3.145, 0.0, 2.872], [-4.718, 2.724, 2.872], [0.0, 0.0, 2.872], [-1.573, 2.724, 2.872], [-3.145, 5.448, 2.872], [-4.718, -2.724, 4.776], [-6.291, 0.001, 4.777], [-3.146, 0.0, 4.777], [-4.718, 2.724, 4.777], [0.0, -0.0, 4.776], [-1.573, 2.724, 4.776], [-3.145, 5.448, 4.775], [-6.291, -3.632, 5.424], [-1.573, 4.541, 5.425], [-4.719, -0.908, 5.426], [-6.291, 1.816, 5.427], [-1.573, -0.908, 5.424], [-3.146, 1.816, 5.426], [-4.718, 4.541, 5.424], [-1.574, -0.908, 7.397], [-4.718, 4.541, 7.396], [-1.573, 4.541, 7.398], [-6.291, -3.632, 7.395], [-4.718, -0.909, 7.401], [-6.292, 1.816, 7.404], [-3.145, 1.818, 7.401], [-6.292, -0.002, 7.961], [-4.719, 2.728, 7.959], [-3.144, -0.0, 7.958], [-3.146, 5.448, 7.963], [-4.719, -2.728, 7.96], [-0.005, 0.003, 7.96], [-1.569, 2.726, 7.958], [-3.15, 5.448, 9.868], [-3.142, 0.004, 9.865], [-6.293, -0.006, 9.871], [-4.726, 2.731, 9.868], [-4.724, -2.726, 9.864], [-0.008, 0.005, 9.866], [-1.572, 2.726, 9.863], [-6.304, 1.812, 10.53], [-3.15, 1.828, 10.532], [-4.708, -0.913, 10.549], [-1.582, 4.536, 10.572], [-4.728, 4.549, 10.581], [-1.573, -0.909, 10.575], [-6.295, -3.628, 10.586], [-1.091, 3.053, 12.945], [-4.754, -3.313, 12.949], [-0.552, 0.321, 12.945], [-2.691, -1.488, 12.989], [-1.632, 5.794, 13.004], [-3.701, 3.952, 13.014], [-5.31, -0.577, 13.09], [-3.176, 1.218, 13.093], [-5.787, 2.139, 13.094], [-6.352, -3.634, 15.454], [-2.679, 2.722, 15.506], [-4.258, -1.824, 15.506], [-6.888, -0.916, 15.508], [-7.408, 1.806, 15.525], [-2.152, -0.013, 15.521], [-3.215, 5.44, 15.523], [-5.306, 3.631, 15.517], [-4.781, 0.898, 15.552], [-4.803, 5.134, 17.981], [-2.701, 6.945, 18.009], [-6.886, 3.316, 17.958], [-4.257, 2.406, 17.949], [-2.169, 4.225, 17.967], [-6.372, 0.588, 17.977], [-3.746, -0.324, 17.975], [-1.629, 1.496, 17.946], [-5.845, -2.134, 17.967], [-3.74, 3.907, 20.38], [-1.662, 5.713, 20.478], [-5.86, 2.085, 20.383], [-3.22, 1.165, 20.376], [-1.122, 2.982, 20.471], [-5.336, -0.641, 20.475], [-2.705, -1.546, 20.482], [-0.602, 0.262, 20.474], [-4.792, -3.362, 20.481]]}}, {"contact_face": "(311)", "contact_strains_percent": [-2.0, -6.2], "area_angstrom2": 51.4, "formula": "Ag38Al24Ga30N54", "electron_barrier_eV": 1.59, "hole_barrier_eV": 2.59, "interface_energy_J_per_m2": 1.78, "rough_electron_barrier_at_the_opposite_face_eV": 4.03, "k_mesh": [6, 4, 1], "largest_force_eV_per_angstrom": 0.065, "relaxation_settled": true, "thickest_mixed_layer_angstrom": 0.0, "contact_atoms": 38, "contact_atoms_over_3.6_angstrom_from_the_semiconductors": 24, "structure_from_the_learned_potential": {"lattice_angstrom": [[0.0, 5.448, 0.0], [-9.436, 0.0, 0.0], [4.684, 1.756, 35.998]], "species": ["Ag", "Ag", "Ag", "Ag", "Ag", "Ag", "Ag", "Ag", "Ag", "Ag", "N", "N", "N", "N", "N", "N", "Ga", "Ga", "Ga", "Ga", "Ga", "Ga", "N", "N", "N", "N", "N", "N", "Al", "Al", "Al", "Al", "Al", "Al", "N", "N", "N", "N", "N", "N", "Ga", "Ga", "Ga", "Ga", "Ga", "Ga", "N", "N", "N", "N", "N", "N", "Al", "Al", "Al", "Al", "Al", "Al", "N", "N", "N", "N", "N", "N", "Ga", "Ga", "Ga", "Ga", "Ga", "Ga", "N", "N", "N", "N", "N", "N", "Al", "Al", "Al", "Al", "Al", "Al", "N", "N", "N", "N", "N", "N", "Ga", "Ga", "Ga", "Ga", "Ga", "Ga", "N", "N", "N", "N", "N", "N", "Al", "Al", "Al", "Al", "Al", "Al", "N", "N", "N", "N", "N", "N", "Ga", "Ga", "Ga", "Ga", "Ga", "Ga", "Ag", "Ag", "Ag", "Ag", "Ag", "Ag", "Ag", "Ag", "Ag", "Ag", "Ag", "Ag", "Ag", "Ag", "Ag", "Ag", "Ag", "Ag", "Ag", "Ag", "Ag", "Ag", "Ag", "Ag", "Ag", "Ag", "Ag", "Ag"], "cartesian_positions_angstrom": [[-6.279, 4.072, -14.775], [-1.561, 4.106, -14.768], [-1.563, 1.35, -14.763], [-6.281, 1.38, -14.758], [-7.937, 2.726, -12.719], [-3.217, 0.003, -12.718], [-4.654, 2.728, -12.715], [-9.374, 0.002, -12.713], [-6.301, 5.431, -12.47], [-1.582, 2.736, -12.469], [-7.869, 2.721, -10.507], [-3.15, -0.003, -10.506], [-4.716, 2.721, -10.504], [-9.434, -0.003, -10.504], [-6.292, 5.443, -10.354], [-1.574, 2.721, -10.352], [-6.292, 1.838, -9.876], [-3.167, 1.799, -9.865], [-9.416, 1.8, -9.865], [-4.698, 4.524, -9.864], [-7.885, 4.523, -9.864], [-1.574, 4.564, -9.873], [-6.292, 1.826, -7.878], [-4.709, 4.533, -7.872], [-7.873, 4.534, -7.872], [-3.154, 1.81, -7.873], [-9.428, 1.809, -7.873], [-1.574, 4.55, -7.877], [-6.291, -0.0, -7.348], [-1.573, 2.724, -7.348], [-4.719, 2.722, -7.321], [-0.001, -0.002, -7.321], [-7.863, 2.723, -7.321], [-3.145, 5.447, -7.321], [-6.292, 5.448, -5.43], [-7.864, 2.723, -5.413], [-3.146, 5.447, -5.414], [-4.719, 2.724, -5.414], [-0.001, -0.0, -5.414], [-1.574, 2.724, -5.43], [-7.862, 4.541, -4.77], [-9.44, 1.817, -4.77], [-4.721, 4.541, -4.77], [-6.291, 1.813, -4.77], [-1.573, 4.537, -4.77], [-3.144, 1.817, -4.77], [-7.864, 4.54, -2.798], [-9.436, 1.816, -2.798], [-4.718, 4.54, -2.798], [-6.291, 1.816, -2.798], [-1.573, 4.54, -2.798], [-3.145, 1.816, -2.798], [-6.291, 5.448, -2.226], [-7.864, 2.724, -2.226], [-3.145, 5.448, -2.226], [-4.718, 2.724, -2.226], [0.0, 0.0, -2.226], [-1.573, 2.724, -2.226], [-6.291, 5.448, -0.334], [-7.864, 2.724, -0.334], [-3.145, 5.448, -0.334], [-4.718, 2.724, -0.334], [0.0, 0.0, -0.334], [-1.573, 2.724, -0.334], [-7.864, 4.54, 0.334], [-9.436, 1.816, 0.334], [-4.718, 4.54, 0.334], [-6.291, 1.816, 0.334], [-1.573, 4.54, 0.334], [-3.145, 1.816, 0.334], [-7.864, 4.54, 2.3], [-9.436, 1.816, 2.3], [-4.718, 4.54, 2.3], [-6.291, 1.816, 2.3], [-1.573, 4.54, 2.3], [-3.145, 1.816, 2.3], [-6.291, 5.448, 2.872], [-7.864, 2.724, 2.872], [-3.145, 5.448, 2.872], [-4.718, 2.724, 2.872], [0.0, 0.0, 2.872], [-1.573, 2.724, 2.872], [-6.292, 5.449, 4.773], [-7.865, 2.724, 4.775], [-3.147, 5.45, 4.774], [-4.718, 2.726, 4.774], [-0.001, 0.001, 4.775], [-1.575, 2.724, 4.773], [-7.863, 4.542, 5.423], [-9.439, 1.818, 5.424], [-4.72, 4.542, 5.423], [-6.291, 1.816, 5.42], [-1.574, 4.54, 5.419], [-3.146, 1.818, 5.423], [-3.145, 1.82, 7.404], [-4.718, 4.543, 7.404], [-7.863, 4.543, 7.404], [-0.001, 1.818, 7.405], [-1.573, 4.537, 7.396], [-6.291, 1.813, 7.395], [-4.724, 2.725, 7.945], [-3.14, 0.001, 7.945], [-7.859, 2.724, 7.945], [-9.442, -0.0, 7.945], [-6.291, 5.451, 7.959], [-1.573, 2.727, 7.959], [-3.131, -0.002, 9.856], [-4.736, 2.721, 9.857], [-7.85, 2.722, 9.855], [-9.454, -0.002, 9.856], [-1.575, 2.725, 9.881], [-6.294, 5.449, 9.882], [-6.293, 1.81, 10.577], [-1.574, 4.535, 10.578], [-4.719, 4.541, 10.515], [-3.149, 1.816, 10.518], [-9.438, 1.817, 10.515], [-7.868, 4.54, 10.519], [-3.95, 3.125, 12.751], [-3.951, 0.401, 12.754], [-8.668, 0.401, 12.752], [-8.668, 3.125, 12.755], [-1.591, 1.753, 13.45], [-6.31, 4.477, 13.453], [-1.591, 4.478, 13.364], [-6.309, 1.754, 13.365], [-8.673, 1.759, 15.272], [-8.669, 4.484, 15.274], [-3.954, 4.484, 15.272], [-3.952, 1.76, 15.272], [-1.596, 3.125, 16.11], [-1.594, 5.841, 16.109], [-6.314, 3.115, 16.108], [-6.312, 0.398, 16.114], [-8.674, 3.121, 17.849], [-8.674, 0.398, 17.851], [-3.955, 5.848, 17.85], [-3.956, 3.124, 17.848], [-6.317, 4.484, 18.701], [-6.312, 1.761, 18.707], [-1.599, 1.759, 18.7], [-1.595, 4.482, 18.706], [-3.928, 1.76, 20.514], [-3.983, 4.482, 20.496], [0.735, 1.768, 20.5], [0.79, 4.49, 20.512]]}, "structure_relaxed_in_r2scan": {"lattice_angstrom": [[0.0, 5.448, 0.0], [-9.436, 0.0, 0.0], [4.683, 1.763, 35.986]], "species": ["Ag", "Ag", "Ag", "Ag", "Ag", "Ag", "Ag", "Ag", "Ag", "Ag", "N", "N", "N", "N", "N", "N", "Ga", "Ga", "Ga", "Ga", "Ga", "Ga", "N", "N", "N", "N", "N", "N", "Al", "Al", "Al", "Al", "Al", "Al", "N", "N", "N", "N", "N", "N", "Ga", "Ga", "Ga", "Ga", "Ga", "Ga", "N", "N", "N", "N", "N", "N", "Al", "Al", "Al", "Al", "Al", "Al", "N", "N", "N", "N", "N", "N", "Ga", "Ga", "Ga", "Ga", "Ga", "Ga", "N", "N", "N", "N", "N", "N", "Al", "Al", "Al", "Al", "Al", "Al", "N", "N", "N", "N", "N", "N", "Ga", "Ga", "Ga", "Ga", "Ga", "Ga", "N", "N", "N", "N", "N", "N", "Al", "Al", "Al", "Al", "Al", "Al", "N", "N", "N", "N", "N", "N", "Ga", "Ga", "Ga", "Ga", "Ga", "Ga", "Ag", "Ag", "Ag", "Ag", "Ag", "Ag", "Ag", "Ag", "Ag", "Ag", "Ag", "Ag", "Ag", "Ag", "Ag", "Ag", "Ag", "Ag", "Ag", "Ag", "Ag", "Ag", "Ag", "Ag", "Ag", "Ag", "Ag", "Ag"], "cartesian_positions_angstrom": [[-6.278, 4.067, -14.752], [-1.56, 4.106, -14.756], [-1.56, 1.345, -14.747], [-6.278, 1.38, -14.751], [-7.922, 2.728, -12.706], [-3.203, 0.005, -12.706], [-4.664, 2.729, -12.701], [-9.382, 0.004, -12.701], [-6.304, 5.446, -12.468], [-1.585, 2.735, -12.468], [-7.868, 2.723, -10.502], [-3.149, -0.001, -10.502], [-4.716, 2.723, -10.5], [-9.434, -0.001, -10.5], [-6.292, 5.446, -10.36], [-1.574, 2.722, -10.359], [-6.292, 1.841, -9.868], [-3.167, 1.802, -9.859], [-9.416, 1.802, -9.86], [-4.698, 4.526, -9.86], [-7.886, 4.526, -9.859], [-1.574, 4.565, -9.867], [-6.292, 1.824, -7.877], [-4.71, 4.533, -7.872], [-7.872, 4.533, -7.872], [-3.154, 1.809, -7.872], [-9.429, 1.809, -7.872], [-1.574, 4.548, -7.876], [-6.291, -0.001, -7.341], [-1.573, 2.723, -7.341], [-4.719, 2.722, -7.316], [-0.001, -0.002, -7.316], [-7.864, 2.722, -7.316], [-3.146, 5.446, -7.316], [-6.292, 5.447, -5.426], [-7.864, 2.723, -5.412], [-3.146, 5.447, -5.412], [-4.719, 2.723, -5.412], [-0.001, -0.001, -5.412], [-1.574, 2.724, -5.426], [-7.862, 4.54, -4.772], [-9.439, 1.816, -4.772], [-4.721, 4.54, -4.772], [-6.291, 1.813, -4.771], [-1.573, 4.537, -4.771], [-3.144, 1.816, -4.772], [-7.864, 4.54, -2.798], [-9.436, 1.816, -2.798], [-4.718, 4.54, -2.798], [-6.291, 1.816, -2.798], [-1.573, 4.54, -2.798], [-3.145, 1.816, -2.798], [-6.291, 5.448, -2.226], [-7.864, 2.724, -2.226], [-3.145, 5.448, -2.226], [-4.718, 2.724, -2.226], [0.0, 0.0, -2.226], [-1.573, 2.724, -2.226], [-6.291, 5.448, -0.334], [-7.864, 2.724, -0.334], [-3.145, 5.448, -0.334], [-4.718, 2.724, -0.334], [0.0, 0.0, -0.334], [-1.573, 2.724, -0.334], [-7.864, 4.54, 0.334], [-9.436, 1.816, 0.334], [-4.718, 4.54, 0.334], [-6.291, 1.816, 0.334], [-1.573, 4.54, 0.334], [-3.145, 1.816, 0.334], [-7.864, 4.54, 2.3], [-9.436, 1.816, 2.3], [-4.718, 4.54, 2.3], [-6.291, 1.816, 2.3], [-1.573, 4.54, 2.3], [-3.145, 1.816, 2.3], [-6.291, 5.448, 2.872], [-7.864, 2.724, 2.872], [-3.145, 5.448, 2.872], [-4.718, 2.724, 2.872], [0.0, 0.0, 2.872], [-1.573, 2.724, 2.872], [-6.291, 5.447, 4.774], [-7.864, 2.724, 4.776], [-3.146, 5.448, 4.776], [-4.718, 2.724, 4.776], [0.0, 0.0, 4.776], [-1.573, 2.723, 4.774], [-7.863, 4.541, 5.425], [-9.438, 1.817, 5.425], [-4.719, 4.541, 5.425], [-6.291, 1.814, 5.421], [-1.573, 4.538, 5.421], [-3.145, 1.817, 5.425], [-3.145, 1.816, 7.399], [-4.72, 4.541, 7.4], [-7.863, 4.54, 7.399], [-0.001, 1.816, 7.4], [-1.573, 4.535, 7.39], [-6.291, 1.811, 7.39], [-4.724, 2.721, 7.952], [-3.14, -0.003, 7.953], [-7.858, 2.721, 7.953], [-9.442, -0.004, 7.952], [-6.292, 5.45, 7.966], [-1.574, 2.726, 7.966], [-3.128, -0.012, 9.855], [-4.736, 2.711, 9.854], [-7.846, 2.712, 9.855], [-9.454, -0.013, 9.854], [-1.574, 2.72, 9.879], [-6.292, 5.444, 9.88], [-6.291, 1.802, 10.615], [-1.573, 4.525, 10.615], [-4.719, 4.529, 10.53], [-3.146, 1.804, 10.536], [-9.437, 1.805, 10.531], [-7.864, 4.528, 10.536], [-3.956, 3.132, 12.749], [-3.949, 0.41, 12.75], [-8.674, 0.408, 12.749], [-8.667, 3.133, 12.75], [-1.593, 1.766, 13.442], [-6.311, 4.49, 13.443], [-1.594, 4.488, 13.387], [-6.312, 1.764, 13.387], [-8.673, 1.764, 15.267], [-8.671, 4.488, 15.268], [-3.955, 4.488, 15.267], [-3.953, 1.764, 15.267], [-1.595, 3.129, 16.117], [-1.595, 5.846, 16.119], [-6.313, 3.121, 16.119], [-6.313, 0.405, 16.118], [-8.673, 3.124, 17.832], [-8.672, 0.4, 17.833], [-3.955, 5.848, 17.832], [-3.954, 3.125, 17.832], [-6.315, 4.487, 18.703], [-6.312, 1.763, 18.708], [-1.597, 1.762, 18.703], [-1.594, 4.485, 18.708], [-3.93, 1.763, 20.496], [-3.979, 4.486, 20.487], [0.739, 1.763, 20.488], [0.788, 4.487, 20.496]]}}, {"contact_face": "(100)", "contact_strains_percent": [-5.2, -6.2], "area_angstrom2": 60.0, "formula": "Ag47Al28Ga35N63", "electron_barrier_eV": 1.56, "hole_barrier_eV": 2.62, "interface_energy_J_per_m2": 1.66, "rough_electron_barrier_at_the_opposite_face_eV": 3.96, "k_mesh": [6, 2, 1], "largest_force_eV_per_angstrom": 0.054, "relaxation_settled": true, "thickest_mixed_layer_angstrom": 0.0, "contact_atoms": 47, "contact_atoms_over_3.6_angstrom_from_the_semiconductors": 32, "structure_from_the_learned_potential": {"lattice_angstrom": [[0.0, 5.448, 0.0], [-11.009, -2.724, 0.0], [-0.706, 1.888, 36.757]], "species": ["Ag", "Ag", "Ag", "Ag", "Ag", "Ag", "Ag", "Ag", "Ag", "Ag", "Ag", "Ag", "Ag", "Ag", "Ag", "N", "N", "N", "N", "N", "N", "N", "Ga", "Ga", "Ga", "Ga", "Ga", "Ga", "Ga", "N", "N", "N", "N", "N", "N", "N", "Al", "Al", "Al", "Al", "Al", "Al", "Al", "N", "N", "N", "N", "N", "N", "N", "Ga", "Ga", "Ga", "Ga", "Ga", "Ga", "Ga", "N", "N", "N", "N", "N", "N", "N", "Al", "Al", "Al", "Al", "Al", "Al", "Al", "N", "N", "N", "N", "N", "N", "N", "Ga", "Ga", "Ga", "Ga", "Ga", "Ga", "Ga", "N", "N", "N", "N", "N", "N", "N", "Al", "Al", "Al", "Al", "Al", "Al", "Al", "N", "N", "N", "N", "N", "N", "N", "Ga", "Ga", "Ga", "Ga", "Ga", "Ga", "Ga", "N", "N", "N", "N", "N", "N", "N", "Al", "Al", "Al", "Al", "Al", "Al", "Al", "N", "N", "N", "N", "N", "N", "N", "Ga", "Ga", "Ga", "Ga", "Ga", "Ga", "Ga", "Ag", "Ag", "Ag", "Ag", "Ag", "Ag", "Ag", "Ag", "Ag", "Ag", "Ag", "Ag", "Ag", "Ag", "Ag", "Ag", "Ag", "Ag", "Ag", "Ag", "Ag", "Ag", "Ag", "Ag", "Ag", "Ag", "Ag", "Ag", "Ag", "Ag", "Ag", "Ag"], "cartesian_positions_angstrom": [[-2.813, 4.088, -14.936], [-0.057, 1.374, -14.935], [-5.569, 1.362, -14.934], [-8.316, 1.372, -14.934], [-0.06, 4.071, -14.936], [-5.562, -1.367, -14.931], [-8.307, -1.334, -14.929], [-2.818, 1.386, -14.927], [-1.53, 2.727, -12.686], [-9.531, 0.006, -12.682], [-4.572, 2.72, -12.656], [-6.454, 0.005, -12.641], [-7.73, 2.732, -12.597], [-3.242, 0.002, -12.581], [-0.015, 0.001, -12.567], [-9.442, -0.003, -10.483], [-1.572, 2.721, -10.481], [-4.712, 2.72, -10.471], [-6.301, -0.004, -10.465], [-7.857, 2.721, -10.44], [-3.153, -0.003, -10.429], [-0.001, 5.445, -10.419], [-9.43, 1.806, -9.871], [-7.874, -0.906, -9.869], [-4.732, -0.915, -9.871], [-6.28, 1.811, -9.87], [-3.14, 1.819, -9.866], [-0.002, 1.822, -9.866], [-1.578, 4.529, -9.865], [-7.867, -0.907, -7.874], [-6.287, 1.814, -7.875], [-9.434, 1.812, -7.874], [-4.723, -0.911, -7.875], [-0.001, 1.818, -7.873], [-3.143, 1.817, -7.873], [-1.575, 4.536, -7.872], [0.0, 5.446, -7.334], [-3.148, -0.002, -7.333], [-7.862, 2.723, -7.333], [-6.292, -0.001, -7.329], [-4.717, 2.723, -7.327], [-9.437, -0.001, -7.325], [-1.573, 2.723, -7.323], [-9.437, -0.0, -5.416], [-6.293, -0.001, -5.418], [-7.864, 2.723, -5.421], [-3.147, -0.0, -5.42], [-4.72, 2.724, -5.417], [-0.0, -0.0, -5.421], [-1.573, 2.723, -5.414], [-11.009, -0.909, -4.77], [-7.864, -0.909, -4.77], [-9.437, 1.817, -4.771], [-4.719, -0.908, -4.77], [-6.292, 1.816, -4.77], [-1.573, 4.541, -4.771], [-3.147, 1.815, -4.77], [-11.009, -0.908, -2.798], [-7.864, -0.908, -2.798], [-9.436, 1.816, -2.798], [-4.718, -0.908, -2.798], [-6.291, 1.816, -2.798], [-1.573, 4.54, -2.798], [-3.145, 1.816, -2.798], [-9.436, 0.0, -2.226], [-6.291, 0.0, -2.226], [-7.864, 2.724, -2.226], [-3.145, 0.0, -2.226], [-4.718, 2.724, -2.226], [0.0, 0.0, -2.226], [-1.573, 2.724, -2.226], [-9.436, 0.0, -0.334], [-6.291, 0.0, -0.334], [-7.864, 2.724, -0.334], [-3.145, 0.0, -0.334], [-4.718, 2.724, -0.334], [0.0, 0.0, -0.334], [-1.573, 2.724, -0.334], [-11.009, -0.908, 0.334], [-7.864, -0.908, 0.334], [-9.436, 1.816, 0.334], [-4.718, -0.908, 0.334], [-6.291, 1.816, 0.334], [-1.573, 4.54, 0.334], [-3.145, 1.816, 0.334], [-11.009, -0.908, 2.3], [-7.864, -0.908, 2.3], [-9.436, 1.816, 2.3], [-4.718, -0.908, 2.3], [-6.291, 1.816, 2.3], [-1.573, 4.54, 2.3], [-3.145, 1.816, 2.3], [-9.436, 0.0, 2.872], [-6.291, 0.0, 2.872], [-7.864, 2.724, 2.872], [-3.145, 0.0, 2.872], [-4.718, 2.724, 2.872], [0.0, 0.0, 2.872], [-1.573, 2.724, 2.872], [-9.437, 0.0, 4.773], [-6.292, 0.0, 4.772], [-7.864, 2.725, 4.774], [-3.147, 0.0, 4.773], [-4.72, 2.725, 4.774], [-0.001, 0.0, 4.773], [-1.574, 2.724, 4.773], [-11.009, -0.907, 5.422], [-7.864, -0.906, 5.424], [-9.437, 1.816, 5.423], [-4.72, -0.906, 5.424], [-6.292, 1.816, 5.424], [-1.574, 4.541, 5.423], [-3.147, 1.816, 5.423], [-4.719, -0.906, 7.403], [-7.862, -0.907, 7.403], [-11.008, -0.907, 7.4], [-1.574, 4.54, 7.4], [-3.144, 1.814, 7.4], [-9.438, 1.815, 7.4], [-6.29, 1.814, 7.403], [-4.717, 2.726, 7.948], [-7.864, 2.725, 7.948], [-0.001, 0.001, 7.949], [-1.572, 2.725, 7.95], [-9.435, -0.0, 7.953], [-3.146, -0.0, 7.954], [-6.291, -0.001, 7.96], [-4.721, 2.726, 9.855], [-7.864, 2.726, 9.854], [-1.576, 2.723, 9.861], [0.0, -0.001, 9.86], [-3.146, -0.002, 9.872], [-9.439, -0.002, 9.871], [-6.292, -0.005, 9.882], [-6.293, 1.828, 10.535], [-9.438, 1.824, 10.535], [-3.147, 1.825, 10.538], [-1.575, 4.539, 10.546], [-11.01, -0.908, 10.547], [-4.718, -0.916, 10.564], [-7.868, -0.915, 10.563], [-6.272, 0.527, 12.917], [-9.012, 0.545, 12.91], [-3.535, 0.545, 12.912], [-0.784, 0.52, 12.912], [-0.76, 3.245, 12.911], [-9.034, 3.272, 12.92], [-3.523, 3.273, 12.921], [-6.279, 3.255, 12.929], [-10.399, 1.893, 15.159], [-2.14, 4.622, 15.158], [-10.409, -0.831, 15.155], [-2.151, 1.898, 15.159], [-4.9, 1.895, 15.168], [-7.65, 1.899, 15.168], [-7.654, -0.823, 15.162], [-4.895, -0.828, 15.163], [-3.52, 0.534, 17.376], [-6.273, 0.534, 17.374], [-9.028, 0.533, 17.374], [-0.77, 3.256, 17.375], [-3.521, 3.256, 17.374], [-6.274, 3.259, 17.371], [-9.027, 3.26, 17.372], [-0.768, 0.536, 17.375], [-4.892, 1.896, 19.598], [-7.641, 1.898, 19.584], [-10.395, 1.897, 19.582], [-2.145, 4.619, 19.58], [-4.901, -0.829, 19.584], [-7.651, -0.826, 19.586], [-10.4, -0.826, 19.609], [-2.143, 1.896, 19.61]]}, "structure_relaxed_in_r2scan": {"lattice_angstrom": [[0.0, 5.448, 0.0], [-11.009, -2.724, 0.0], [-0.709, 1.89, 36.719]], "species": ["Ag", "Ag", "Ag", "Ag", "Ag", "Ag", "Ag", "Ag", "Ag", "Ag", "Ag", "Ag", "Ag", "Ag", "Ag", "N", "N", "N", "N", "N", "N", "N", "Ga", "Ga", "Ga", "Ga", "Ga", "Ga", "Ga", "N", "N", "N", "N", "N", "N", "N", "Al", "Al", "Al", "Al", "Al", "Al", "Al", "N", "N", "N", "N", "N", "N", "N", "Ga", "Ga", "Ga", "Ga", "Ga", "Ga", "Ga", "N", "N", "N", "N", "N", "N", "N", "Al", "Al", "Al", "Al", "Al", "Al", "Al", "N", "N", "N", "N", "N", "N", "N", "Ga", "Ga", "Ga", "Ga", "Ga", "Ga", "Ga", "N", "N", "N", "N", "N", "N", "N", "Al", "Al", "Al", "Al", "Al", "Al", "Al", "N", "N", "N", "N", "N", "N", "N", "Ga", "Ga", "Ga", "Ga", "Ga", "Ga", "Ga", "N", "N", "N", "N", "N", "N", "N", "Al", "Al", "Al", "Al", "Al", "Al", "Al", "N", "N", "N", "N", "N", "N", "N", "Ga", "Ga", "Ga", "Ga", "Ga", "Ga", "Ga", "Ag", "Ag", "Ag", "Ag", "Ag", "Ag", "Ag", "Ag", "Ag", "Ag", "Ag", "Ag", "Ag", "Ag", "Ag", "Ag", "Ag", "Ag", "Ag", "Ag", "Ag", "Ag", "Ag", "Ag", "Ag", "Ag", "Ag", "Ag", "Ag", "Ag", "Ag", "Ag"], "cartesian_positions_angstrom": [[-2.814, 4.079, -14.91], [-0.058, 1.377, -14.92], [-5.562, 1.364, -14.898], [-8.314, 1.363, -14.904], [-0.059, 4.071, -14.917], [-5.566, -1.364, -14.895], [-8.316, -1.342, -14.905], [-2.811, 1.379, -14.909], [-1.522, 2.732, -12.681], [-9.539, 0.008, -12.676], [-4.541, 2.727, -12.647], [-6.491, 0.008, -12.632], [-7.677, 2.735, -12.593], [-3.287, 0.004, -12.574], [-0.002, 0.004, -12.557], [-9.441, -0.0, -10.484], [-1.572, 2.724, -10.485], [-4.712, 2.722, -10.47], [-6.299, -0.002, -10.464], [-7.856, 2.722, -10.442], [-3.152, -0.001, -10.428], [-0.0, 5.447, -10.417], [-9.429, 1.808, -9.867], [-7.873, -0.906, -9.866], [-4.73, -0.914, -9.865], [-6.279, 1.812, -9.865], [-3.138, 1.821, -9.863], [-0.001, 1.824, -9.863], [-1.577, 4.531, -9.862], [-7.868, -0.906, -7.876], [-6.287, 1.815, -7.875], [-9.433, 1.813, -7.875], [-4.724, -0.911, -7.875], [-0.001, 1.82, -7.874], [-3.143, 1.818, -7.874], [-1.575, 4.537, -7.872], [0.0, 5.447, -7.333], [-3.148, -0.001, -7.33], [-7.863, 2.724, -7.33], [-6.294, -0.0, -7.326], [-4.717, 2.723, -7.324], [-9.438, 0.0, -7.322], [-1.573, 2.724, -7.321], [-9.437, -0.0, -5.416], [-6.292, -0.0, -5.418], [-7.863, 2.724, -5.42], [-3.146, -0.0, -5.42], [-4.718, 2.724, -5.417], [-0.0, -0.0, -5.422], [-1.573, 2.723, -5.415], [-11.009, -0.909, -4.772], [-7.864, -0.909, -4.772], [-9.437, 1.817, -4.774], [-4.718, -0.908, -4.773], [-6.291, 1.816, -4.773], [-1.573, 4.541, -4.774], [-3.146, 1.815, -4.772], [-11.009, -0.908, -2.798], [-7.864, -0.908, -2.798], [-9.436, 1.816, -2.798], [-4.718, -0.908, -2.798], [-6.291, 1.816, -2.798], [-1.573, 4.54, -2.798], [-3.145, 1.816, -2.798], [-9.436, 0.0, -2.226], [-6.291, 0.0, -2.226], [-7.864, 2.724, -2.226], [-3.145, 0.0, -2.226], [-4.718, 2.724, -2.226], [0.0, 0.0, -2.226], [-1.573, 2.724, -2.226], [-9.436, 0.0, -0.334], [-6.291, 0.0, -0.334], [-7.864, 2.724, -0.334], [-3.145, 0.0, -0.334], [-4.718, 2.724, -0.334], [0.0, 0.0, -0.334], [-1.573, 2.724, -0.334], [-11.009, -0.908, 0.334], [-7.864, -0.908, 0.334], [-9.436, 1.816, 0.334], [-4.718, -0.908, 0.334], [-6.291, 1.816, 0.334], [-1.573, 4.54, 0.334], [-3.145, 1.816, 0.334], [-11.009, -0.908, 2.3], [-7.864, -0.908, 2.3], [-9.436, 1.816, 2.3], [-4.718, -0.908, 2.3], [-6.291, 1.816, 2.3], [-1.573, 4.54, 2.3], [-3.145, 1.816, 2.3], [-9.436, 0.0, 2.872], [-6.291, 0.0, 2.872], [-7.864, 2.724, 2.872], [-3.145, 0.0, 2.872], [-4.718, 2.724, 2.872], [0.0, 0.0, 2.872], [-1.573, 2.724, 2.872], [-9.436, 0.002, 4.775], [-6.29, 0.001, 4.775], [-7.863, 2.725, 4.777], [-3.145, 0.002, 4.775], [-4.718, 2.725, 4.777], [0.0, 0.001, 4.776], [-1.572, 2.725, 4.776], [-11.008, -0.906, 5.424], [-7.863, -0.905, 5.423], [-9.436, 1.817, 5.424], [-4.718, -0.905, 5.423], [-6.29, 1.816, 5.425], [-1.573, 4.542, 5.424], [-3.145, 1.817, 5.425], [-4.72, -0.903, 7.395], [-7.863, -0.903, 7.394], [-11.007, -0.904, 7.396], [-1.574, 4.544, 7.396], [-3.145, 1.818, 7.398], [-9.437, 1.818, 7.398], [-6.291, 1.818, 7.399], [-4.718, 2.73, 7.953], [-7.864, 2.73, 7.953], [-0.002, 0.004, 7.955], [-1.571, 2.728, 7.956], [-9.434, 0.002, 7.961], [-3.148, 0.001, 7.96], [-6.291, 0.001, 7.963], [-4.721, 2.729, 9.854], [-7.866, 2.729, 9.853], [-1.576, 2.725, 9.86], [-0.002, 0.001, 9.858], [-3.148, -0.004, 9.87], [-9.44, -0.003, 9.87], [-6.294, -0.006, 9.875], [-6.295, 1.826, 10.538], [-9.44, 1.824, 10.548], [-3.15, 1.823, 10.548], [-1.576, 4.541, 10.57], [-11.013, -0.907, 10.571], [-4.722, -0.912, 10.592], [-7.868, -0.912, 10.591], [-6.262, 0.52, 12.924], [-9.012, 0.536, 12.922], [-3.519, 0.527, 12.921], [-0.774, 0.512, 12.91], [-0.766, 3.237, 12.911], [-9.034, 3.27, 12.901], [-3.53, 3.262, 12.903], [-6.285, 3.258, 12.9], [-10.39, 1.89, 15.162], [-2.135, 4.611, 15.161], [-10.412, -0.834, 15.162], [-2.157, 1.889, 15.162], [-4.903, 1.892, 15.168], [-7.644, 1.897, 15.168], [-7.654, -0.828, 15.164], [-4.894, -0.834, 15.163], [-3.522, 0.531, 17.381], [-6.274, 0.533, 17.384], [-9.025, 0.533, 17.382], [-0.768, 3.253, 17.378], [-3.519, 3.253, 17.379], [-6.272, 3.257, 17.383], [-9.025, 3.258, 17.381], [-0.769, 0.531, 17.378], [-4.892, 1.894, 19.604], [-7.64, 1.897, 19.601], [-10.396, 1.896, 19.587], [-2.147, 4.617, 19.584], [-4.904, -0.831, 19.596], [-7.655, -0.828, 19.605], [-10.403, -0.829, 19.604], [-2.144, 1.893, 19.603]]}}], "run_times": ["structure search with the learned potential PET-MAD, 8 runs (77 to 178 atoms): 302 to 1,045 s each on 16 vCPUs (AMD EPYC, Intel Xeon).", "r²SCAN relaxation in our DFT code, 4 runs (146 to 178 atoms): 147 to 295 s each on 16 vCPUs (AMD EPYC, Intel Xeon).", "r²SCAN single point in our DFT code (178 atoms): 866 s on 16 vCPUs (AMD EPYC).", "r²SCAN single point in our DFT code, 3 runs (146 to 178 atoms): 163 to 286 s each on 16 vCPUs (AMD EPYC)."]}